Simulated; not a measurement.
{"formula": "BaCrV2O8", "space_group": "P-3m1", "property": "Bader charges", "method": {"name": "r²SCAN+U (U = 1 eV on Cr and 1 eV on V), with Bader's analysis of the density", "program": "our DFT code", "known_error": "In our tests on over 100 crystals, our DFT code's and VASP's mean charges of an element differed by 0.01 e in the median, and by about 0.3 e at most, in perchlorates, where our DFT code's match a calculation with all the electrons."}, "notes": ["Sites are numbered by element in the order of the structure's list, and are given only where an element's atoms differ by 0.05 e or more.", "A Bader charge is not an oxidation state: in a salt it's usually smaller, and in an alloy it also counts how the atoms share the space.", "Our own script averages the atoms' charges, and gives any maximum of the density on a bond between two like atoms of a non-metal or metalloid to those atoms.", "The remaining notes are on the crystal's structure and ground state.", "r²SCAN+U can choose the wrong magnetic order, or give one to a crystal that really has none."], "values": {"mean_charges_e": {"Ba": 1.69, "Cr": 2.19, "V": 2.28, "O": -1.06}, "charges_of_unlike_sites_e": {"O1": -0.98, "O2": -1.08}, "mean_basin_volumes_Å3": {"Ba": 24.2, "Cr": 6.6, "V": 7.7, "O": 16.3}}, "structure": {"cell": {"a": 5.452, "c": 7.039}, "sites": [["Ba", "1a", 0, 0, 0], ["Cr", "1b", 0, 0, 0.5], ["V", "2d", "1/3", "2/3", 0.2662], ["O", "2d", "1/3", "2/3", 0.032], ["O", "6i", 0.1588, 0.8412, 0.3379]], "relaxed_in": "r²SCAN+U (U = 1 eV on Cr and 1 eV on V)", "starting_structure": "a calculated one from the Alexandria database"}, "ground_state": {"method": "r²SCAN+U", "program": "our DFT code", "energy_above_hull_meV_per_atom": 53, "magnetic_order": "antiferromagnetic"}, "notes_on_the_results": {"notes": ["The basins leave out 3% of the cell, where the density is under 0.001 electrons per bohr³.", "The remaining notes are on the crystal's structure and ground state.", "In our tests on oxides of tetravalent or pentavalent Cr, so narrow a gap in r²SCAN with a U was typically a quarter of HSE06's. So it may be several times too narrow, though the only one that we could set against measurement was too wide."]}, "run_times": {"this_property": ["Our DFT code, r²SCAN+U single point with Bader charges (24 atoms, 144 k-points, spin-polarised): 44 s on 16 vCPUs (AMD EPYC)."]}}